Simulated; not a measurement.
{"formula": "Ca2Sn", "space_group": "Pnma", "property": "lattice thermal conductivity", "of": {"temperature_K": 300}, "method": {"name": "the phonons' Boltzmann equation with three-phonon, four-phonon and isotope scattering, and wave-like tunnelling between branches, on forces from r²SCAN", "program": "The DFT code, phono3py 4.13 and FourPhonon 1.3, with our own scripts for the force constants", "known_error": "In our test of r²SCAN near 300 K on 44 crystals that are bonded in three dimensions, it lay typically 13% above single crystals' measured values and 50% above polycrystals', and one in ten was off by a factor of 2."}, "notes": ["The conductivity is a mean over directions, for the perfect lattice as it is at 0 K, whether or not that survives to this temperature.", "The force constants were fitted to the forces in 118 randomly displaced supercells, with Born charges found by perturbation theory with r²SCAN.", "The strongest bonds set the cubic forces' share, which says little of a loosely held atom.", "The carriers' medians are weighted by the heat that each mode carries, and that of the free path needn't be the product of the other two. These medians follow whichever modes still carry the heat, so more scattering can raise them.", "Branches are counted from the lowest at each wavevector.", "The phonons' mesh has 637 wavevectors, and a listed mode's share of the heat is that of all its equivalent wavevectors together. The modes nearest Γ also stand for the longer waves that the mesh misses, so their shares, and those of the lowest frequencies, depend on the mesh.", "Tunnelling between branches is in the conductivity, and is left out of the shares of the heat and of the medians.", "The grains' walls are taken to scatter every phonon. The values by axis within one grain have the bulk crystal's tunnelling.", "An element's sites are numbered in the order in which the structure lists them.", "Wavevectors q are in the reciprocal axes of the conventional cell.", "The values leave out spin–orbit coupling."], "caution": "The crystal's structure or ground state is in some doubt; see the notes after the results.", "values": {"conductivity_W_per_m_K": 1.5, "conductivity_by_axis_W_per_m_K": {"a": 1.3, "b": 1.6, "c": 1.4}, "isotopically_pure_conductivity_W_per_m_K": 1.5, "conductivity_in_100_nm_grains_W_per_m_K": 1.1, "conductivity_by_axis_within_one_100_nm_grain_W_per_m_K": {"a": 1.1, "b": 1.3, "c": 1.1}, "frequency_below_which_heat_is_carried_in_100_nm_grains_cm-1": {"50%": 50, "90%": 123}, "percent_of_heat_by_the_lowest_three_branches_in_100_nm_grains": 58, "lattice_thermal_diffusivity_mm2_per_s": 1.2, "isochoric_heat_capacity_MJ_per_m3_K": 1.25, "heat_carriers": {"median_free_path_nm": 13, "median_speed_km_per_s": 2.0, "median_lifetime_ps": 6.0, "percent_of_heat_capacity_that_carries_half_the_heat": 1.3}, "frequency_below_which_heat_is_carried_cm-1": {"50%": 40, "90%": 110}, "percent_of_heat_by_frequency_cm-1": {"0 to 20": 15, "20 to 40": 35, "40 to 60": 19, "60 to 80": 12, "80 to 100": 8, "100 to 120": 4, "120 to 140": 2, "140 to 160": 1, "over 160": 4}, "percent_of_heat_by_branch": {"1": 21, "2": 19, "3": 27, "4": 4, "5": 4, "6": 3, "7 to 36": 22}, "modes_that_carry_the_most_heat": [{"branch": 3, "at": "q = (0, 0, 1/7)", "equivalent_wavevectors": 2, "frequency_cm-1": 21, "speed_km_per_s": 4.2, "lifetime_ps": 52, "percent_of_heat": 3.9}, {"branch": 3, "at": "q = (0, 1/13, 0)", "equivalent_wavevectors": 2, "frequency_cm-1": 22, "speed_km_per_s": 4.2, "lifetime_ps": 47, "percent_of_heat": 3.5}, {"branch": 3, "at": "q = (1/7, 0, 1/7)", "equivalent_wavevectors": 4, "frequency_cm-1": 29, "speed_km_per_s": 3.7, "lifetime_ps": 20, "percent_of_heat": 2.3}, {"branch": 3, "at": "q = (0, 1/13, 1/7)", "equivalent_wavevectors": 4, "frequency_cm-1": 31, "speed_km_per_s": 4.1, "lifetime_ps": 17, "percent_of_heat": 2.2}, {"branch": 3, "at": "q = (1/7, 1/13, 1/7)", "equivalent_wavevectors": 8, "frequency_cm-1": 39, "speed_km_per_s": 3.9, "lifetime_ps": 9.3, "percent_of_heat": 2.1}, {"branch": 3, "at": "q = (1/7, 1/13, 0)", "equivalent_wavevectors": 4, "frequency_cm-1": 33, "speed_km_per_s": 4.1, "lifetime_ps": 12, "percent_of_heat": 1.8}, {"branch": 1, "at": "q = (0, 1/13, 1/7)", "equivalent_wavevectors": 4, "frequency_cm-1": 16, "speed_km_per_s": 2.2, "lifetime_ps": 40, "percent_of_heat": 1.5}, {"branch": 3, "at": "q = (1/7, 0, 0)", "equivalent_wavevectors": 2, "frequency_cm-1": 19, "speed_km_per_s": 3.0, "lifetime_ps": 30, "percent_of_heat": 1.5}], "heat_capacity_weighted_anharmonic_linewidth_percent_of_frequency": 2.2, "cubic_forces_at_classical_thermal_displacements_percent_of_harmonic": 18, "four_phonon_percent_of_heat_carrying_phonons_scattering": 6, "tunnelling_percent_of_conductivity": 9}, "structure": {"cell": {"a": 7.926, "b": 5.067, "c": 9.532}, "sites": [["Ca", "4c", 0.0216, 0.25, 0.1839], ["Ca", "4c", 0.1574, 0.25, 0.5715], ["Sn", "4c", 0.2508, 0.25, 0.8921]], "relaxed_in": "r²SCAN", "starting_structure": "a calculated one from the Materials Project"}, "ground_state": {"method": "r²SCAN", "program": "dft", "energy_above_hull_meV_per_atom": 0, "magnetic_order": "none"}, "notes_on_the_results": {"notes": ["The conductivity would be 7% higher without four-phonon scattering, and unchanged in the relaxation-time approximation.", "Our own correction for the longest sound waves, which phono3py's mesh samples poorly, gives 11% of the conductivity.", "Tunnelling isn't calculated again for the mean values without four-phonon scattering, with one isotope of each element and in grains, but is held at 0.13 W/(m K).", "By the fitted force constants, the lowest optical mode at Γ is 59 cm⁻¹, moving the atoms mostly along b, with 79% of its kinetic energy on Sn and 21% on Ca (12% on Ca2); and the lowest mode of the waves that double the cell, at q = (1/2, 0, 0), is 39 cm⁻¹, with 67% of its kinetic energy on Sn and 33% on Ca (21% on Ca2 and 13% on Ca1). Under 40 cm⁻¹ the fit can be off by tens of cm⁻¹, and can hide a weak instability.", "A separate calculation of its harmonic spectrum, by frozen waves, found no imaginary mode at its own wavevectors.", "The remaining notes are on the crystal's structure and ground state.", "In r²SCAN, a gap as narrow as this crystal's is often half the real one, or less."]}, "run_times": {"this_property": ["Drawing of randomly displaced supercells: 1 s on 4 vCPUs (AMD EPYC).", "r²SCAN single point, 122 runs: from 20 s (36 atoms, 15 k-points) to 92 s (60 atoms, 18 k-points) on 16 vCPUs (AMD EPYC), summing to 90 min.", "r²SCAN DFPT permittivity and Born charges with their ground state (12 atoms, 108 k-points, further k-points of its own for the field's response): 75 s on 16 vCPUs (AMD EPYC).", "phono3py and FourPhonon, phonon Boltzmann transport with three-phonon scattering and randomly sampled four-phonon processes, after a fit of force constants to given forces (12 atoms, 637 three-phonon q-points): 2.5 min on 16 vCPUs (AMD EPYC).", "Together these used 25 vCPU-hours."]}}